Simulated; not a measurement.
{"formula": "Fr2KAmF6", "space_group": "Fm-3m", "property": "magnetic ground state among collinear orders", "method": {"name": "r²SCAN", "program": "dft", "known_error": "On compounds of Ce, Yb and the actinides in our tests, it told rightly whether a magnet has a net moment or is an antiferromagnet in 29 of 41, and gave moments to 30 of 43 that have no magnetic order."}, "notes": ["The moments are spins alone, and a site's is that within a sphere whose radius is about 0.4 of its atom's shortest bond.", "The values with spin–orbit coupling rest on a further run, with no atom moved and the spins started along c. All the others leave it out.", "Nearly all the compounds of Am and Fr from which the hull is built are copies of like elements' compounds, so a missing competing phase is likelier than usual.", "A partly filled 5f shell has several states in r²SCAN, and a calculation can end in one that is up to 0.1 eV per atom above the lowest, with another gap and another ranking of the magnetic orders. In our tests against measurement, r²SCAN bound trivalent americium too weakly, by about 0.8 eV for each Am atom, and tetravalent by 0.4. So it can make americium divalent where it really isn't.", "The moments on americium are the spins alone, without the orbital moment. In trivalent americium, the usual kind, the orbital moment cancels the spin, so americium may really have no moment.", "r²SCAN puts the filled 5f levels of americium too high and the empty ones too low, so the real gap may be much wider than r²SCAN's, as it was by 1.5 to 2 eV in our tests of three dioxides.", "With spin–orbit coupling a gap in r²SCAN is usually too narrow, so it needn't be nearer the real one than the gap without."], "caution": "Some of these results are doubtful; see the notes after them.", "structure": {"cell": {"a": 9.677}, "sites": [["Fr", "8c", 0.25, 0.25, 0.25], ["K", "4a", 0, 0, 0], ["Am", "4b", 0.5, 0.5, 0.5], ["F", "24e", 0.2652, 0, 0]], "relaxed_in": "r²SCAN", "starting_structure": "a guess, made by putting other elements into another crystal's structure, with its cell estimated from like compounds, by learned potentials and a fit to DFT's volumes"}, "values": {"magnetic_order": "ferromagnetic", "kind_of_order_is_decided_in_this_method": false, "net_moment_μB_per_formula_unit": 6.0, "magnetisation_T": 0.31, "site_moments_μB": {"Am": 5.37}, "with_spin_orbit": {"sizes_of_spin_moments_μB": {"Am": 5.19}, "net_spin_moment_μB_per_formula_unit": 5.83}, "without_it_on_the_same_k_points": {"sizes_of_spin_moments_μB": {"Am": 5.37}, "net_spin_moment_μB_per_formula_unit": 6.0}, "list_of_orders_from_another_structure_or_filling": [{"order": "parallel spins", "energy_meV_per_magnetic_atom": 0}, {"order": "spins opposed in 2/3 of the Am–Am pairs at 6.82 Å", "energy_meV_per_magnetic_atom": 0.0}, {"order": "spins opposed in 1/3 of the Am–Am pairs at 6.82 Å", "energy_meV_per_magnetic_atom": 0.1}, {"order": "spins opposed in all of the Am–Am pairs at 6.82 Å", "energy_meV_per_magnetic_atom": 0.1}]}, "ground_state": {"method": "r²SCAN", "program": "dft", "energy_above_hull_meV_per_atom": 0}, "notes_on_the_results": {"notes": ["By their coarse meshes of k-points, the list's energies can be several meV off.", "The runs in the list of orders had another structure, spin state or filling of the orbitals than the ground state, so their energies don't measure the coupling of its spins.", "The lowest orders that were compared lie within 1 meV per magnetic atom of each other, so in this method the crystal would order only below about 10 K, if at all, unless other pairs of spins couple more strongly.", "The magnetic order is undecided, since the lowest states are too close to rank with confidence. One of them has opposed spins and no net moment, and the values are for another.", "This is the lowest state found from 12 collinear starts. The list's distances and energies, per Am, are from rougher runs with fewer k-points, on one structure close to the final one. With the two compared states relaxed and with the full k-points, the best other state lies within 0.1 meV per Am of it.", "Parallel spins gain 343 meV per Am on leaving the crystal's symmetry, under which the electrons share a degenerate level's orbitals equally. That comes from filling some of those orbitals rather than others, together with the distortion, and mostly from the filling if the atoms hardly move.", "Spin–orbit coupling, which the search of orders leaves out, splits an f shell's levels by itself, so the real crystal may gain nothing by distorting.", "A distortion to a lower symmetry strains the crystal by up to 0.6% and shifts atoms by up to 0.07 Å, which is averaged out in the structure that is given."]}}